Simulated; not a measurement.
{"formula": "CH3I", "space_group": "Pnma", "property": "band gap", "method": {"name": "HSE06, without phonons or spin–orbit coupling, but for the values that name the coupling", "program": "dft", "known_error": "In our tests on crystals of molecules or rare-gas atoms, HSE06's gap was 2 to 4.6 eV narrower than our G₀W₀'s and 3.8 narrower than one measured band gap, though 0.3 above one edge of absorption."}, "notes": ["HSE06's band edges were sought on its k-mesh, at points where the ground state's bands lie at or near their edges, and where its own levels pointed to a narrower gap. So a place that symmetry doesn't fix is usually taken from those bands, and is only rough.", "The change that spin–orbit coupling makes to the gap is from HSE06 made self-consistent with it.", "Coordinates of k are in the reciprocal axes of the conventional cell."], "structure": {"cell": {"a": 4.478, "b": 6.838, "c": 9.814}, "sites": [["C", "4c", 0.1415, 0.25, 0.1076], ["H", "4c", 0.4008, 0.25, 0.4058], ["H", "8d", 0.2192, 0.1178, 0.1577], ["I", "4c", 0.3333, 0.25, 0.907]], "relaxed_in": "r²SCAN+rVV10", "starting_structure": "a calculated one from the Materials Project"}, "values": {"band_gap_eV": 4.45, "gap_type": "indirect", "valence_top_at": "zone-boundary point k = (0, 0.5, 0.5)", "conduction_bottom_at": "near k = (0.14, 0, 0)", "least_direct_gap_eV": 4.52, "least_direct_gap_at": "near k = (0.1, 0, 0)", "band_gap_with_spin_orbit_eV": 4.32, "gap_type_with_spin_orbit": "indirect, but nearly direct", "least_direct_gap_with_spin_orbit_eV": 4.35}, "ground_state": {"method": "r²SCAN+rVV10", "program": "dft", "energy_above_hull_meV_per_atom": 83, "band_gap_eV": 3.68, "band_gap_with_spin_orbit_eV": 3.57, "magnetic_order": "none"}, "run_times": {"this_property": ["HSE06 single point with band energies, 2 runs (20 atoms): 12 s (18 k-points, bands at 4 k-points) and 15 s (30 k-points, bands at 7 k-points) on 16 vCPUs (Intel Xeon).", "HSE06+SOC single point with band energies (20 atoms, 18 k-points, bands at 4 k-points): 75 s on 16 vCPUs (Intel Xeon).", "Together these used 27 vCPU-minutes."]}}